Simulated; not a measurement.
{"formula": "TcAl6", "space_group": "Cmcm", "property": "electric field gradients and quadrupole couplings", "method": {"name": "r²SCAN", "program": "dft", "known_error": "In our tests on 74 crystals, 83 quadrupole couplings of various elements lay typically 10% from the measured ones, and within 25% four times in five, though small ones can be far off."}, "notes": ["The gradients are for atoms at rest. Vzz is the tensor's principal value of largest size. A coupling is the size of eQVzz/h, for the isotope's tabulated quadrupole moment Q (Stone, IAEA, INDC(NDS)-0833, 2021). A site's number counts its element's sites in the structure's order."], "caution": "Some of these results are doubtful; see the notes after them.", "values": {"sites": {"Tc": {"Vzz_1e21_V_per_m2": -0.91, "asymmetry": 0.27, "isotope": "99Tc", "quadrupole_coupling_size_MHz": 2.85, "highest_NQR_line_MHz": 0.472}, "Al1": {"Vzz_1e21_V_per_m2": 3.44, "asymmetry": 0.59, "Vzz_axis": "along b", "isotope": "27Al", "quadrupole_coupling_size_MHz": 12.2, "highest_NQR_line_MHz": 3.45}, "Al2": {"Vzz_1e21_V_per_m2": -3.47, "asymmetry": 0.3, "Vzz_axis": "towards a neighbouring Tc", "isotope": "27Al", "quadrupole_coupling_size_MHz": 12.3, "highest_NQR_line_MHz": 3.63}, "Al3": {"Vzz_1e21_V_per_m2": -4.35, "asymmetry": 0.3, "Vzz_axis": "at 16° to its shortest bond (to Tc)", "isotope": "27Al", "quadrupole_coupling_size_MHz": 15.4, "highest_NQR_line_MHz": 4.55}}}, "structure": {"cell": {"a": 7.585, "b": 6.549, "c": 8.958}, "sites": [["Tc", "4c", 0, 0.0423, 0.25], ["Al", "8e", 0.1761, 0, 0], ["Al", "8f", 0, 0.3652, 0.1002], ["Al", "8g", 0.1815, 0.7083, 0.25]], "relaxed_in": "r²SCAN", "starting_structure": "a calculated one from the Materials Project"}, "ground_state": {"method": "r²SCAN", "program": "dft", "energy_above_hull_meV_per_atom": 14, "magnetic_order": "none"}, "notes_on_the_results": {"notes": ["By Löwdin's projections, Al1's p orbital along the axis of Vzz holds 0.62 electrons, and the two across it 0.77 each on average; Al2's p orbital along the axis of Vzz holds 0.78 electrons, and the two across it 0.66 each on average; Al3's p orbital along the axis of Vzz holds 0.81 electrons, and the two across it 0.61 each on average. These counts move charge from anions to cations, so they compare only between sites with like neighbours, and to about 0.03 electron. In our tests such counts followed large changes of a gradient, but not always those of about 10%.", "At Tc, a coarser mesh of k-points may change the gradient by up to a quarter, or by 0.04 × 10²¹ V/m² where it is small."]}, "run_times": {"this_property": ["r²SCAN single point with electric field gradients, 2 runs (14 atoms): 6 s (400 k-points) and 7 s (980 k-points) on 16 vCPUs (AMD EPYC).", "r²SCAN single point (14 atoms, 400 k-points): 8 s on 16 vCPUs (AMD EPYC).", "Together these used 5.6 vCPU-minutes."]}}